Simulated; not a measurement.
{"formula": "BiMn2O2(AsO4)", "space_group": "Pnma", "property": "relaxed structure and formation energy", "method": {"name": "r²SCAN+U (U = 1.7 eV on Mn)", "program": "dft", "known_error": "On oxides and halides with a U in our tests, it missed measured formation enthalpies by 0.03 eV per atom and volumes by 1% on average. Its competing phases and elements may have used any of our builds. Put on one zero, their energies agreed within 0.13 meV per atom in nine of ten, but about one magnetic run in fifty ended in another state."}, "notes": ["The values with spin–orbit coupling rest on a further run, with no atom moved and the spins started along c. All the others leave it out. In our tests on four compounds of Pb, formation energies lay 0.12 eV per atom below measured enthalpies on average without the coupling, and 0.03 below with it.", "The hull is built from a list of measured and predicted phases of these elements, in the same method. Most of those were relaxed by a learned potential and then loosely by DFT, which in a few left the potential's cell as it was.", "The energies of the metals with a U, and of O₂, F₂ and Cl₂, each have a shift that is fitted to measured formation enthalpies.", "A label such as Mn1 counts that element's sites, in the structure's order.", "Our list of phases has no other structure of this formula, so none was compared.", "In our tests on oxides, the gap in r²SCAN with a U missed measured ones by 0.5 eV on average, and was about as often too wide as too narrow.", "With spin–orbit coupling a gap in r²SCAN+U is usually too narrow, so it needn't be nearer the real one than the gap without.", "r²SCAN+U can choose the wrong magnetic order, or give one to a crystal that really has none."], "caution": "Some of these results are doubtful; see the notes after them.", "structure": {"cell": {"a": 12.355, "b": 5.5, "c": 8.226}, "sites": [["Bi", "4c", 0.0911, 0.25, 0.0165], ["Mn", "4c", 0.3984, 0.25, 0.1929], ["Mn", "4c", 0.4084, 0.25, 0.7926], ["As", "4c", 0.1975, 0.25, 0.4659], ["O", "4c", 0.2373, 0.25, 0.2694], ["O", "4c", 0.306, 0.25, 0.5881], ["O", "8d", 0.0074, 0.5041, 0.8349], ["O", "8d", 0.1212, 0.503, 0.4923]], "relaxed_in": "r²SCAN+U (U = 1.7 eV on Mn)", "before_relaxation": {"source": "a calculated one from the Materials Cloud three-dimensional crystals database, as copied in the data set Massive Atomic Diversity", "space_group": "Pnma", "cell": {"a": 12.283, "b": 5.486, "c": 8.149}, "sites": [["Bi", "4c", 0.0929, 0.25, 0.0185], ["Mn", "4c", 0.3994, 0.25, 0.1925], ["Mn", "4c", 0.4105, 0.25, 0.7915], ["As", "4c", 0.1984, 0.25, 0.4637], ["O", "4c", 0.2382, 0.25, 0.2594], ["O", "4c", 0.3129, 0.25, 0.5855], ["O", "8d", 0.0081, 0.5047, 0.8306], ["O", "8d", 0.1205, 0.5108, 0.4912]]}}, "values": {"formation_energy_eV_per_atom": -1.753, "energy_above_hull_meV_per_atom": 4, "band_gap_eV": 2.23, "gap_is_direct": false, "least_direct_gap_eV": 2.34, "density_g_per_cm3": 5.82, "volume_Å3_per_atom": 13.98, "magnetic_order": "antiferromagnetic", "kind_of_order_is_decided_in_this_method": true, "net_moment_μB_per_formula_unit": 0.0, "formation_energy_with_spin_orbit_eV_per_atom": -1.709, "band_gap_with_spin_orbit_eV": 1.97, "dimensions_of_bonding": 3, "is_polar": false, "nearest_neighbours_Å": {"As–O": 1.68, "Mn–O": 2.09, "Bi–O": 2.19}, "neighbours": {"Bi": "5 O (2 at 2.19, 2 at 2.29 and 1 at 2.76 Å) [2 more O at 3.09 Å]", "Mn1 and Mn2": "5 O at 2.09 to 2.16 Å [distorted MnO₅ square pyramid]", "As": "4 O (1 at 1.68, 1 at 1.69 and 2 at 1.70 Å) [AsO₄ tetrahedron]", "O1": "1 As at 1.69 Å, 1 Mn at 2.09 Å (As–O–Mn 124°) and 1 Bi at 2.76 Å", "O2": "1 As at 1.68 Å and 1 Mn at 2.10 Å (As–O–Mn 164°)", "O3": "2 Mn at 2.13 Å and 2 Bi at 2.19 and 2.29 Å", "O4": "1 As at 1.70 Å and 2 Mn at 2.15 and 2.16 Å"}, "shortest_distances_of_other_pairs_Å": {"Mn–Mn": 3.3, "Bi–Mn": 3.37, "Bi–Bi": 3.56}, "lowest_mixture_of_other_formulas": [{"formula": "BiMnO(AsO4)", "space_group": "P-1", "share_of_atoms": 0.4, "formation_energy_eV_per_atom": -1.693, "structure_is_from": "the Materials Project"}, {"formula": "Mn3O4", "space_group": "I4_1/amd", "share_of_atoms": 0.35, "formation_energy_eV_per_atom": -2.061}, {"formula": "BiAsO3", "space_group": "P2_1/c", "share_of_atoms": 0.25, "formation_energy_eV_per_atom": -1.432, "structure_is_by_analogy": true}], "energy_above_that_mixture_meV_per_atom": 4}, "notes_on_the_results": {"notes": ["A learned potential took the relaxation's first steps, and DFT finished it. Its relaxation looked for no distortion of lower symmetry, except any that an order of spins or orbitals brings. A separate calculation of its harmonic phonons, in the same method, gave an imaginary mode. That may mean that the crystal would distort at 0 K, but in a metal or a magnet it can also be only an error of that calculation. These values are for the structure as given.", "Through its 5 O, Bi shares edges with 2 Bi and 2 Mn, and corners with 5 Mn and 1 As. Through its 5 O, Mn1 shares edges with 1 Bi and 1 Mn, and corners with 3 Bi, 2 Mn (Mn–O–Mn 117°) and 3 As. Through its 5 O, Mn2 shares edges with 1 Bi and 1 Mn, and corners with 2 Bi, 2 Mn (Mn–O–Mn 117°) and 3 As. Through its 4 O, As shares corners with 1 Bi and 6 Mn.", "The formation energy is relative to rhombohedral Bi, Mn's fitted energy, black As (not its usual form) and O₂'s fitted energy.", "Occupations of the d shells' natural orbitals, out of 1 for each spin, with U = 1.7 eV on Mn: Mn1, majority 1.00 × 2, 0.99 × 3 and minority 0.10, 0.07, 0.03 × 2, 0.02; Mn2, majority 1.00 × 2, 0.99 × 3 and minority 0.10, 0.06, 0.03 × 3.", "The band gap is indirect, from Γ to the zone-boundary point k = (0.5, 0, 0.5). The least direct gap lies at the zone-boundary point k = (0.5, 0, 0.5). Here k is in the reciprocal axes of the conventional cell.", "Its band edges weren't searched for again with spin–orbit coupling, so its gap with that may be too wide."]}, "run_times": {"relaxation_and_ground_state": ["The learned potential PET-OMat, first guess at the structure, which DFT may not use (40 atoms): 13 s on 4 vCPUs (AMD EPYC).", "r²SCAN+U single point, 48 runs (spin-polarised): from 16 s (40 atoms, 16 k-points) to 85 s (40 atoms, 105 k-points) on 16 vCPUs, summing to 20 min.", "r²SCAN+U single point, 11 runs (40 atoms, 16 k-points, spin-polarised, light settings): 42 to 71 s each on 4 vCPUs (AMD EPYC), summing to 11 min.", "r²SCAN+U relaxation (40 atoms, 16 k-points, spin-polarised, 6 steps): 42 s on 16 vCPUs (AMD EPYC).", "r²SCAN+U single point with band energies, 3 runs (40 atoms, spin-polarised): from 25 s (12 k-points, bands at 13 k-points) to 2.3 min (105 k-points, bands at 73 k-points) on 16 vCPUs, summing to 3.8 min.", "r²SCAN+U+SOC single point with band energies (40 atoms, 12 k-points, bands at 13 k-points): 8.0 min on 16 vCPUs (AMD EPYC).", "Together these used 9.4 vCPU-hours."]}}